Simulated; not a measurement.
{"formula": "TiNb3(PO4)6", "space_group": "P1", "property": "magnetic ground state among collinear orders", "method": {"name": "r²SCAN+U (U = 1.4 eV on Ti)", "program": "dft", "known_error": "On oxides and halides with a U in our tests, it told rightly whether a magnet has a net moment or is an antiferromagnet in 158 of 184, missed measured ordered moments by 0.3 μB on average, and gave an order to 10 of 11 that really have none. Its competing phases and elements may have used one too. Put on one zero, their energies agreed within 0.13 meV per atom in nine of ten, but about one magnetic run in fifty ended in another state."}, "notes": ["The moments are spins alone, and a site's is that within a sphere whose radius is about 0.4 of its atom's shortest bond.", "A U can give moments to a compound with one d electron that really has none, as it does the metal SrVO₃, and VO₂, whose ions really pair.", "With a U, an order of the d orbitals can distort a crystal far more than it really does."], "caution": "Some of these results are doubtful; see the notes after them.", "structure": {"cell": {"a": 8.689, "b": 8.691, "c": 8.935, "alpha": 90.18, "beta": 118.84, "gamma": 119.96}, "sites": [["Ti", "1a", 0, 0, 0], ["Nb", "1a", 0.0007, 0.4995, 0.5004], ["Nb", "1a", 0.5672, 0.2827, 0.8495], ["Nb", "1a", 0.5671, 0.7831, 0.3467], ["P", "1a", 0.0655, 0.3917, 0.1705], ["P", "1a", 0.0666, 0.1738, 0.6781], ["P", "1a", 0.501, 0.1083, 0.1744], ["P", "1a", 0.5065, 0.8905, 0.68], ["P", "1a", 0.7842, 0.6737, 0.1732], ["P", "1a", 0.7879, 0.6135, 0.6785], ["O", "1a", 0.0555, 0.156, 0.8387], ["O", "1a", 0.0557, 0.2159, 0.1465], ["O", "1a", 0.0695, 0.435, 0.3397], ["O", "1a", 0.0875, 0.3554, 0.6433], ["O", "1a", 0.2657, 0.1907, 0.7055], ["O", "1a", 0.273, 0.5623, 0.1993], ["O", "1a", 0.2881, 0.729, 0.6408], ["O", "1a", 0.3135, 0.0942, 0.153], ["O", "1a", 0.4929, 0.9282, 0.1988], ["O", "1a", 0.5048, 0.8598, 0.5091], ["O", "1a", 0.5156, 0.0722, 0.7059], ["O", "1a", 0.52, 0.1382, 0.0121], ["O", "1a", 0.6324, 0.4949, 0.0089], ["O", "1a", 0.633, 0.4408, 0.7042], ["O", "1a", 0.6384, 0.7088, 0.1977], ["O", "1a", 0.6502, 0.6402, 0.506], ["O", "1a", 0.6815, 0.8971, 0.8434], ["O", "1a", 0.7101, 0.2699, 0.3454], ["O", "1a", 0.869, 0.0072, 0.5054], ["O", "1a", 0.8765, 0.3808, 0.0071], ["O", "1a", 0.902, 0.6305, 0.3422], ["O", "1a", 0.9188, 0.5617, 0.6473], ["O", "1a", 0.9377, 0.7848, 0.8403], ["O", "1a", 0.9415, 0.8386, 0.1546]], "relaxed_in": "r²SCAN+U (U = 1.4 eV on Ti)", "starting_structure": "a calculated one from the Materials Project"}, "values": {"magnetic_order": "ferromagnetic", "kind_of_order_is_decided_in_this_method": false, "net_moment_μB_per_formula_unit": 1.0, "magnetisation_T": 0.024, "site_moments_μB": {"Ti": 0.69}, "list_of_orders": [{"order": "parallel spins", "energy_meV_per_magnetic_atom": 0}, {"order": "spins opposed in half of the Ti–Ti pairs at 8.69 Å and none at 8.93 Å", "energy_meV_per_magnetic_atom": 0.1}, {"order": "spins opposed in all of the Ti–Ti pairs at 8.69 Å and all at 8.93 Å", "energy_meV_per_magnetic_atom": 0.2}, {"order": "spins opposed in half of the Ti–Ti pairs at 8.69 Å and all at 8.93 Å", "energy_meV_per_magnetic_atom": 0.2}]}, "ground_state": {"method": "r²SCAN+U", "program": "dft", "energy_above_hull_meV_per_atom": 0}, "notes_on_the_results": {"notes": ["By their coarse meshes of k-points, the list's energies can be several meV off.", "The crystal's structure is within 0.1 Å of space group R3.", "The crystal's relaxation began in space group R3 with 34 atoms in the primitive cell, and didn't keep that symmetry.", "The magnetic order is undecided, since the lowest states are too close to rank with confidence. The values are for one of them. The spins lie 8.7 Å or more apart and hardly couple, so they would be paramagnetic at all but the lowest temperatures.", "This is the lowest state found from nine collinear starts. The list's distances and energies, per Ti, are from rougher runs with fewer k-points, on the structure relaxed from parallel spins. The list leaves out further states, from +0.2 up.", "The electrons with a U may settle in several states, and this is the lowest that a search found in this cell. The orbitals with a U have less symmetry than the starting structure, and the atoms were free to follow."]}}